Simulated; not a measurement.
{"formula": "Li2Ta2Ir2GaAl", "space_group": "P-4m2", "property": "Bader charges", "method": {"name": "r²SCAN, with Bader's analysis of the density", "program": "our DFT code", "known_error": "In our tests on over 100 crystals, our DFT code's and VASP's mean charges of an element differed by 0.01 e in the median, and by about 0.3 e at most, in perchlorates, where our DFT code's match a calculation with all the electrons."}, "notes": ["A Bader charge is not an oxidation state: in a salt it's usually smaller, and in an alloy it also counts how the atoms share the space.", "Our own script averages the atoms' charges, and gives any maximum of the density on a bond between two like atoms of a non-metal or metalloid to those atoms.", "The values leave out spin–orbit coupling.", "The remaining notes are on the crystal's structure and ground state.", "In an intermetallic compound, boride, carbide or silicide of a transition metal, the gap in r²SCAN can be too wide as well as too narrow."], "values": {"mean_charges_e": {"Li": 0.83, "Ta": 1.23, "Ir": -2.97, "Ga": 0.05, "Al": 1.76}, "mean_basin_volumes_Å3": {"Li": 3.0, "Ta": 15.1, "Ir": 28.3, "Ga": 14.9, "Al": 7.1}}, "structure": {"cell": {"a": 4.329, "c": 6.124}, "sites": [["Li", "2g", 0, 0.5, 0.2472], ["Ta", "1a", 0, 0, 0], ["Ta", "1c", 0.5, 0.5, 0.5], ["Ir", "2g", 0, 0.5, 0.7474], ["Ga", "1b", 0.5, 0.5, 0], ["Al", "1d", 0, 0, 0.5]], "relaxed_in": "r²SCAN", "starting_structure": "a calculated one from the Open Quantum Materials Database"}, "ground_state": {"method": "r²SCAN", "program": "our DFT code", "energy_above_hull_meV_per_atom": 0, "magnetic_order": "none"}, "run_times": {"this_property": ["Our DFT code, r²SCAN single point with Bader charges (8 atoms, 360 k-points): 34 s on 4 vCPUs (Intel Xeon)."]}}